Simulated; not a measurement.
{"title": "Ge₂H₆(g) + H* → GeH₃* + GeH₄(g), at a surface Si atom on H-covered Si(001)-2×1, strained by +3.0% in its plane", "sort": "exchange with a surface group", "process": "epitaxy on Si from the vapour, or its doping, pretreatment or contamination", "equation": "Ge₂H₆(g) + H* → GeH₃* + GeH₄(g)", "surface": "H-covered Si(001)-2×1, strained by +3.0% in its plane: rows of dimers, eight to a cell. Each dangling bond bears H. The site is a surface Si atom. In the equation, * marks a group on the surface.", "molecules": ["digermane"], "series": [{"series": "exchange with a surface group, as the strain changes (reaction: Ge₂H₆(g) + H* → GeH₃* + GeH₄(g); crystal: Si; face: (001)-2×1; cover of the other sites: H; at a surface Si atom)", "what_changes": "the strain", "here": "strained by +3.0% in its plane"}, {"series": "exchange with a surface group, as the reaction changes (crystal: Si; face: (001)-2×1; cover of the other sites: H; strain: strained by +3.0% in its plane; at a surface Si atom)", "what_changes": "the reaction", "here": "Ge₂H₆(g) + H* → GeH₃* + GeH₄(g)"}], "method": {"slab": "The slab has 7 atomic layers, and was built, before its strain, at the bulk's r²SCAN+rVV10 lattice constants. Its lowest two layers are held, as is the underside's ending of H. The top's reconstruction and cover were chosen, and weren't tested against others. For this record DFT relaxed all but the 64 held atoms of the slab's 160 (Si₁₁₂H₄₈), in a periodic cell of 15.84 by 15.84 Å at 90° (2.51 nm²) that is 27.5 Å high.", "dft": "Plane-wave PAW DFT in our DFT code, with a cutoff of 510 eV (around which the plane waves fade out), the single k-point (0.25, 0.25), Gaussian smearing of 0.02 eV and a dipole correction. Each gas is one molecule in a box, at the same cutoff. Structures were converged on r²SCAN+rVV10's own forces, to 0.03 eV/Å unless a doubt says otherwise, by our optimiser, in which a learned potential only chooses the next point. Each energy is then a single point with a search for lower electronic states, magnetic ones included. The values in HSE06-D3(BJ), rev-vdW-DF2, RPBE and ωB97M-V are such single points on r²SCAN+rVV10's structures, and not those methods' own minima or saddles. RPBE has no dispersion term, so can put a state that dispersion binds, as it does a large adsorbed molecule, far too high.", "search": "Paths were searched with the potential PET-MAD (PET-MAD-S 1.6, learned from r²SCAN without spin), with D3(BJ) added. From 2 choices of reacting atoms it relaxed 112 poses with the bonds half made, tried to climb from 17 of them to saddles, and drove the bonds from 10 other starts, and found 9 paths, repeats included. The choices were of these sorts: the two bonds swap partners; the molecule's Ge atom gives one of its own H atoms to the leaving group, and takes the surface's. 4 of the lowest paths were then tried in DFT. The record gives one that runs downhill from the gas if there is one, and otherwise the lowest, preferring those without side reactions. Each saddle has a negative curvature in DFT, and was followed down on both sides. A lower path, or another reaction altogether, may exist. Any barrier between the gas and the path's start wasn't searched for in DFT.", "clusters": "A value “on a cluster” is the slab's in ωB97M-V, plus the named method's less ωB97M-V's on H16Ge2Si4, which is cut from each structure around the reacting atoms, with H on its 8 cut bonds. A gas is its own cluster. Those runs are our DFT code's, all-electron and scalar-relativistic, with the functionals in x2c-TZVPPall with added diffuse functions, and with no counterpoise correction. CCSD(T) is on restricted Hartree–Fock orbitals, with a frozen core and frozen natural orbitals, in x2c-TZVPPall, and MP2 adds the step to x2c-QZVPPall with diffuse functions, without extrapolating. Whatever the cluster leaves out, such as most of a molecule's binding by dispersion, stays the hybrid's. As a test of the cut, the change from r²SCAN+rVV10 to ωB97M-V in the barrier differs by 0.05 eV between cluster and slab, or 3% of that value.", "zero_point_terms": "They are harmonic, from the vibrations of 14 atoms at and around the reacting bonds, with all the others held. Each is for r²SCAN+rVV10's own states, and needn't suit a method whose value is between others.", "warnings": "The optimiser's points go through the program's interface for dynamics, which can warn of a trajectory's energy whenever the search jumps to an unrelated structure. A real change of electronic state at a given structure shows against its single point, and is then listed as a doubt."}, "known_errors": ["This sort of step hasn't been checked against measurements. Where 17 of our saddles' energies from the gas were set against experiments, mostly for small molecules on silicon and metals, r²SCAN+rVV10 was off by 0.38 eV on average (70% of their mean size), and too low in 16. On the same structures the error was 0.30 eV (55%) in rev-vdW-DF2, 0.28 eV (51%) in RPBE.", "In 94 random steps of this kind, a second search with two to four times the tries found a path more than 0.1 eV lower, or one with no barrier, in 6, where barriers averaged 1.0 eV. Six slower ones hadn't ended, and neither search can find a mechanism that wasn't among its routes.", "On our structures, mostly of non-metals, VASP's single points repeated 133 of r²SCAN+rVV10's barriers to 0.008 eV on average (1% of their mean size), and 159 reaction energies to 0.012 eV (1%). A finer k-mesh moved such values by under 0.01 eV on average (under 1%), and by 0.17 eV at most.", "Energies are electronic ones, extrapolated to no smearing, with no zero-point, thermal or entropy terms and no spin–orbit coupling. They hold for this slab and coverage, and the slab's size wasn't varied for this case."], "reacting_bonds": {"site_and_mechanism": "the molecule's Ge atom gives one of its own H atoms to the leaving group, and takes the surface's", "bonds_to_form": ["Ge161–Si11", "Ge161–H159", "H166–Ge162"], "bonds_to_break": ["Ge161–Ge162", "Ge161–H166", "Si11–H159"]}, "outcome": "Two saddles were found on the path.", "values": [{"quantity": "barrier", "definition": "The energy of saddle 1 less that of the adsorbed complex. It's the path's largest rise from a minimum to a later saddle. The path itself starts 0.07 eV above the latter, and no barrier between those two was calculated.", "eV": {"r²SCAN+rVV10": 1.64, "CCSD(T) on a cluster": 1.84, "HSE06-D3(BJ)": 1.72, "rev-vdW-DF2": 1.48, "RPBE": 1.33, "ωB97M-V": 1.84}, "agreement": "The slab's 4 methods with dispersion span 0.36 eV, or 22% of r²SCAN+rVV10's value.", "zero_point_term_to_add_eV": {"r²SCAN+rVV10": -0.09}}, {"quantity": "saddle's energy from the gas", "definition": "The energy of saddle 1 less that of the reactants apart. It's negative where the saddle lies below the gas's level.", "eV": {"r²SCAN+rVV10": 1.26, "CCSD(T) on a cluster": 1.32, "HSE06-D3(BJ)": 1.15, "rev-vdW-DF2": 1.1, "RPBE": 1.67, "ωB97M-V": 1.31}, "agreement": "The slab's 4 methods with dispersion agree on the sign, and span 0.21 eV, or 17% of r²SCAN+rVV10's value. RPBE, without dispersion, has the same sign as r²SCAN+rVV10.", "zero_point_term_to_add_eV": {"r²SCAN+rVV10": -0.07}}, {"quantity": "reverse barrier", "definition": "The energy of saddle 1 less that of the path's end. It's the largest such rise on the way back from the path's end.", "eV": {"r²SCAN+rVV10": 1.57, "CCSD(T) on a cluster": 1.71, "HSE06-D3(BJ)": 1.64, "rev-vdW-DF2": 1.42, "RPBE": 1.51, "ωB97M-V": 1.69}, "agreement": "The slab's 4 methods with dispersion span 0.27 eV, or 17% of r²SCAN+rVV10's value.", "zero_point_term_to_add_eV": {"r²SCAN+rVV10": -0.07}}, {"quantity": "largest rise", "definition": "Each method's own largest rise from one state to a later one, between the reactants and the products, among the states that it calculated. In r²SCAN+rVV10 it's from the adsorbed complex to saddle 1.", "eV": {"r²SCAN+rVV10": 1.64, "CCSD(T) on a cluster": 1.84, "HSE06-D3(BJ)": 1.72, "rev-vdW-DF2": 1.48, "RPBE": 1.67, "ωB97M-V": 1.84}, "agreement": "The slab's 4 methods with dispersion span 0.36 eV, or 22% of r²SCAN+rVV10's value.", "zero_point_term_to_add_eV": {"r²SCAN+rVV10": -0.09}}, {"quantity": "adsorption energy", "definition": "The energy of the adsorbed complex less that of the reactants apart. It's negative where the gas binds, before it reacts. Only places near the reacting sites were searched.", "eV": {"r²SCAN+rVV10": -0.38, "CCSD(T) on a cluster": -0.52, "HSE06-D3(BJ)": -0.57, "rev-vdW-DF2": -0.38, "RPBE": 0.35, "ωB97M-V": -0.53}, "agreement": "The slab's 4 methods with dispersion agree on the sign, and span 0.19 eV, or 50% of r²SCAN+rVV10's value. RPBE, without dispersion, has the opposite sign to r²SCAN+rVV10.", "zero_point_term_to_add_eV": {"r²SCAN+rVV10": 0.02}}, {"quantity": "reaction energy", "definition": "The energy of the products apart less that of the reactants apart. It's negative where the step releases energy. The surface after was relaxed from this path's end, and may not be in its lowest form.", "eV": {"r²SCAN+rVV10": -0.15, "CCSD(T) on a cluster": -0.17, "HSE06-D3(BJ)": -0.25, "rev-vdW-DF2": -0.17, "RPBE": 0.02, "ωB97M-V": -0.16}, "agreement": "The slab's 4 methods with dispersion agree on the sign, and span 0.10 eV, or 67% of r²SCAN+rVV10's value.", "zero_point_term_to_add_eV": {"r²SCAN+rVV10": -0.02}}, {"quantity": "reaction energy before anything leaves", "definition": "The energy of the path's end less that of the reactants apart.", "eV": {"r²SCAN+rVV10": -0.31, "CCSD(T) on a cluster": -0.39, "HSE06-D3(BJ)": -0.49, "rev-vdW-DF2": -0.32, "RPBE": 0.17, "ωB97M-V": -0.37}, "agreement": "The slab's 4 methods with dispersion agree on the sign, and span 0.18 eV, or 58% of r²SCAN+rVV10's value. RPBE, without dispersion, has the opposite sign to r²SCAN+rVV10.", "zero_point_term_to_add_eV": {"r²SCAN+rVV10": 0.01}}, {"quantity": "desorption energy of what leaves", "definition": "The energy of the products apart less that of the path's end. It includes the surface's relaxation afterwards, and no barrier to it was searched for.", "eV": {"r²SCAN+rVV10": 0.16, "CCSD(T) on a cluster": 0.22, "HSE06-D3(BJ)": 0.24, "rev-vdW-DF2": 0.15, "RPBE": -0.14, "ωB97M-V": 0.22}, "agreement": "The slab's 4 methods with dispersion agree on the sign, and span 0.09 eV, or 56% of r²SCAN+rVV10's value. RPBE, without dispersion, has the opposite sign to r²SCAN+rVV10.", "zero_point_term_to_add_eV": {"r²SCAN+rVV10": -0.03}}], "rate_constants": {"about": "log₁₀ of rates in s⁻¹ over one saddle at one site, by harmonic transition-state theory. Each takes its method's energies, and r²SCAN+rVV10's quantum vibrations of the atoms that the zero-point terms cover, with those under 50 cm⁻¹ raised to that. The spread is that of the methods with dispersion. It isn't the whole error, since tunnelling, other paths, anharmonic motion and the other atoms' entropy are left out. None is given where a barrier is too low for the theory, or from a molecule that the method binds by under 3kT. They haven't been checked against measurements, and aren't rates of growth or etching.", "tables": [{"of": "From the gas over saddle 1. It's for a free site and an ideal gas at 1 Torr, and holds while adsorbed molecules mostly desorb again. None is given where they would mostly fill the site.", "rates": [{"celsius": 400, "log10_per_second": {"r²SCAN+rVV10": -6.6, "CCSD(T) on a cluster": -7.0, "HSE06-D3(BJ)": -5.8, "rev-vdW-DF2": -5.4, "RPBE": -9.7, "ωB97M-V": -7.0}, "spread_in_decades": 1.6}, {"celsius": 600, "log10_per_second": {"r²SCAN+rVV10": -4.3, "CCSD(T) on a cluster": -4.6, "HSE06-D3(BJ)": -3.6, "rev-vdW-DF2": -3.4, "RPBE": -6.7, "ωB97M-V": -4.6}, "spread_in_decades": 1.2}, {"celsius": 800, "log10_per_second": {"r²SCAN+rVV10": -2.8, "CCSD(T) on a cluster": -3.0, "HSE06-D3(BJ)": -2.3, "rev-vdW-DF2": -2.0, "RPBE": -4.7, "ωB97M-V": -3.0}, "spread_in_decades": 1.0}, {"celsius": 1000, "log10_per_second": {"r²SCAN+rVV10": -1.7, "CCSD(T) on a cluster": -1.9, "HSE06-D3(BJ)": -1.3, "rev-vdW-DF2": -1.1, "RPBE": -3.4, "ωB97M-V": -1.9}, "spread_in_decades": 0.8}]}, {"of": "From the adsorbed complex over saddle 1. The molecule can desorb instead, so this doesn't rank gases by how readily they react.", "rates": [{"celsius": 400, "log10_per_second": {"r²SCAN+rVV10": 1.7, "CCSD(T) on a cluster": 0.3, "HSE06-D3(BJ)": 1.2, "rev-vdW-DF2": 2.9, "RPBE": null, "ωB97M-V": 0.3}, "spread_in_decades": 2.6}, {"celsius": 600, "log10_per_second": {"r²SCAN+rVV10": 4.5, "CCSD(T) on a cluster": 3.4, "HSE06-D3(BJ)": 4.1, "rev-vdW-DF2": 5.4, "RPBE": null, "ωB97M-V": 3.4}, "spread_in_decades": 2.0}, {"celsius": 800, "log10_per_second": {"r²SCAN+rVV10": 6.2, "CCSD(T) on a cluster": 5.3, "HSE06-D3(BJ)": 5.9, "rev-vdW-DF2": 7.0, "RPBE": null, "ωB97M-V": 5.3}, "spread_in_decades": 1.7}, {"celsius": 1000, "log10_per_second": {"r²SCAN+rVV10": 7.4, "CCSD(T) on a cluster": 6.7, "HSE06-D3(BJ)": 7.1, "rev-vdW-DF2": 8.1, "RPBE": null, "ωB97M-V": 6.7}, "spread_in_decades": 1.4}]}, {"of": "Backwards from the path's end over saddle 1. The molecule can desorb instead, so this doesn't rank gases by how readily they react.", "rates": [{"celsius": 400, "log10_per_second": {"r²SCAN+rVV10": null, "CCSD(T) on a cluster": -0.1, "HSE06-D3(BJ)": 0.5, "rev-vdW-DF2": null, "RPBE": null, "ωB97M-V": 0.1}}]}]}, "notes": ["Where two minima follow each other on the path, the saddle between them wasn't located. They can differ in conformation or in bonding."], "states": {"about": "All of these are r²SCAN+rVV10's, unless a key names another method. An atom's number is its place in the cell, and a bonded neighbour is any atom within about 1.3 times the sum of the covalent radii, which at a saddle can be a mere contact. Energies count from the surface before the step, with any arriving gas far away. An imaginary wavenumber is from DFT's curvature along a direction that the optimiser's model gave, so its size is a lower limit. Stiff vibrations are the harmonic ones above 1300 cm⁻¹, of the atoms around the reacting bonds alone. Bader's charges are left out where their basins were doubtful, and on a slab with covalent bonds between like atoms, where their signs can mislead. Löwdin's are on another scale, and are too positive by the electrons that their orbitals miss, as their mean shows. A slab's gap and edges are those of the whole thin slab at its k-points, surface states and underside included, so they aren't the material's own. Those points omit Γ, so they can overstate even the slab's gap, and serve only to compare states. Where a molecule has no bound empty level, its LUMO is a state of its box. The dipole is the whole cell's, and is positive where its positive end is on top.", "in_order": [{"state": "the surface before the step", "is": "a minimum", "lengths_Å": {"Si11–H159": 1.49}, "stiff_vibrations_per_cm": [2149, 2156], "bonded_neighbours_Å": {"Si11": "H159 1.49, Si23 2.39, Si27 2.39, Si12 2.42", "H159": "Si11 1.49"}, "loewdin_charges_e": {"Si11": 0.15, "H159": -0.04, "mean of all atoms": 0.04}, "gap_eV": {"r²SCAN+rVV10": 1.64, "HSE06-D3(BJ)": 2.09}, "band_edges_from_the_vacuum_eV": {"r²SCAN+rVV10": {"highest_filled": -5.43, "lowest_empty": -3.79}, "HSE06-D3(BJ)": {"highest_filled": -5.67, "lowest_empty": -3.58}}, "dipole_e_Å": 0.14}, {"state": "the arriving gas", "is": "a molecule of Ge₂H₆", "lengths_Å": {"H166–Ge162": 3.26, "Ge161–Ge162": 2.4, "Ge161–H166": 1.52}, "stiff_vibrations_per_cm": [2136, 2141, 2145, 2146, 2155, 2156], "bonded_neighbours_Å": {"Ge161": "H168 1.52, H167 1.52, H166 1.52, Ge162 2.40", "Ge162": "H164 1.52, H165 1.52, H163 1.52, Ge161 2.40", "H166": "Ge161 1.52"}, "loewdin_charges_e": {"Ge161": 0.28, "Ge162": 0.28, "H166": -0.04, "mean of all atoms": 0.04}, "homo_lumo_gap_eV": {"r²SCAN+rVV10": 6.99, "HSE06-D3(BJ)": 7.16}}, {"state": "the adsorbed complex", "is": "a minimum off the path, the lowest that was found with the gas whole, which may lie at another site", "energy_eV": -0.38, "lengths_Å": {"H166–Ge162": 3.27, "Ge161–Ge162": 2.41, "Ge161–H166": 1.53, "Ge162–H151": 2.92, "Ge161–H151": 2.93}, "stiff_vibrations_per_cm": [2101, 2110, 2129, 2135, 2137, 2144, 2150, 2157], "bonded_neighbours_Å": {"H151": "Si7 1.49", "Ge161": "H168 1.53, H167 1.53, H166 1.53, Ge162 2.41", "Ge162": "H163 1.53, H164 1.53, H165 1.53, Ge161 2.41", "H166": "Ge161 1.53"}, "loewdin_charges_e": {"H151": -0.07, "Ge161": 0.25, "Ge162": 0.25, "H166": -0.07, "mean of all atoms": 0.04}, "gap_eV": {"r²SCAN+rVV10": 1.64, "HSE06-D3(BJ)": 2.09}, "dipole_e_Å": 0.16}, {"state": "the path's start", "is": "a minimum", "energy_eV": -0.31, "lengths_Å": {"Ge161–Si11": 4.35, "Ge161–H159": 3.24, "H166–Ge162": 3.29, "Ge161–Ge162": 2.41, "Ge161–H166": 1.53, "Si11–H159": 1.49}}, {"state": "saddle 1", "is": "a saddle", "energy_eV": 1.26, "lengths_Å": {"Ge161–Si11": 4.01, "Ge161–H159": 2.96, "H166–Ge162": 2.11, "Ge161–Ge162": 2.67, "Ge161–H166": 1.57, "Si11–H159": 1.49}, "angles_deg": {"Ge162–Ge161–Si11": 165, "H166–Ge161–Si11": 121, "H159–Si11–Ge161": 37, "Ge162–Ge161–H159": 160, "H166–Ge161–H159": 138, "Si11–H159–Ge161": 125, "Ge161–Ge162–H166": 36, "Ge161–H166–Ge162": 92}, "imaginary_wavenumber_per_cm": 361, "stiff_vibrations_per_cm": [1969, 2020, 2039, 2110, 2132, 2145, 2149, 2157], "bonded_neighbours_Å": {"Si11": "H159 1.49, Si23 2.39, Si27 2.39, Si12 2.42", "H159": "Si11 1.49", "Ge161": "H168 1.55, H167 1.55, H166 1.57, Ge162 2.67", "Ge162": "H164 1.53, H163 1.53, H165 1.53, Ge161 2.67", "H166": "Ge161 1.57"}, "loewdin_charges_e": {"Si11": 0.15, "H159": -0.05, "Ge161": 0.03, "Ge162": 0.44, "H166": -0.01, "mean of all atoms": 0.04}, "gap_eV": {"r²SCAN+rVV10": 1.64, "HSE06-D3(BJ)": 2.09}, "dipole_e_Å": 0.18}, {"state": "intermediate 1", "is": "a minimum", "energy_eV": 0.97, "lengths_Å": {"Ge161–Si11": 2.98, "Ge161–H159": 2.1, "H166–Ge162": 1.56, "Ge161–Ge162": 3.35, "Ge161–H166": 1.98, "Si11–H159": 1.53}}, {"state": "intermediate 2", "is": "a minimum", "energy_eV": 0.94, "lengths_Å": {"Ge161–Si11": 2.83, "Ge161–H159": 2.17, "H166–Ge162": 1.52, "Ge161–Ge162": 4.83, "Ge161–H166": 3.9, "Si11–H159": 1.54}, "other_bonds_since_the_reactants": "Si10–Ge161 formed"}, {"state": "saddle 2", "is": "a saddle", "energy_eV": 1.12, "lengths_Å": {"Ge161–Si11": 2.41, "Ge161–H159": 1.7, "H166–Ge162": 1.52, "Ge161–Ge162": 4.77, "Ge161–H166": 3.5, "Si11–H159": 1.86}, "angles_deg": {"Ge162–Ge161–Si11": 141, "H166–Ge161–Si11": 133, "H159–Si11–Ge161": 45, "Ge162–Ge161–H159": 159, "H166–Ge161–H159": 152, "Si11–H159–Ge161": 85, "Ge161–Ge162–H166": 28, "Ge161–H166–Ge162": 140}, "imaginary_wavenumber_per_cm": 384, "stiff_vibrations_per_cm": [1548, 2047, 2078, 2148, 2150, 2159, 2165, 2167], "bonded_neighbours_Å": {"Si11": "H159 1.86, Si23 2.38, Si27 2.39, Si12 2.46, Ge161 2.41", "H159": "Ge161 1.70, Si11 1.86", "Ge161": "H167 1.54, H168 1.54, H159 1.70, Si11 2.41", "Ge162": "H163 1.52, H166 1.52, H164 1.52, H165 1.52", "H166": "Ge162 1.52"}, "loewdin_charges_e": {"Si11": 0.18, "H159": 0.02, "Ge161": 0.03, "Ge162": 0.37, "H166": -0.05, "mean of all atoms": 0.04}, "gap_eV": {"r²SCAN+rVV10": 1.52, "HSE06-D3(BJ)": 1.95}, "dipole_e_Å": 0.1}, {"state": "the path's end", "is": "a minimum", "energy_eV": -0.31, "lengths_Å": {"Ge161–Si11": 2.37, "Ge161–H159": 1.53, "H166–Ge162": 1.52, "Ge161–Ge162": 5.46, "Ge161–H166": 4.11, "Si11–H159": 3.24}, "stiff_vibrations_per_cm": [2110, 2127, 2132, 2148, 2149, 2160, 2167, 2169], "bonded_neighbours_Å": {"Si11": "Ge161 2.37, Si23 2.39, Si27 2.39, Si12 2.42", "H159": "Ge161 1.53", "Ge161": "H159 1.53, H167 1.53, H168 1.53, Si11 2.37", "Ge162": "H166 1.52, H163 1.52, H164 1.52, H165 1.52", "H166": "Ge162 1.52"}, "loewdin_charges_e": {"Si11": 0.04, "H159": -0.03, "Ge161": 0.25, "Ge162": 0.37, "H166": -0.05, "mean of all atoms": 0.04}, "gap_eV": {"r²SCAN+rVV10": 1.63, "HSE06-D3(BJ)": 2.09}, "dipole_e_Å": 0.15}, {"state": "the surface after the step", "is": "a minimum", "lengths_Å": {"Ge161–Si11": 2.37, "Ge161–H159": 1.53, "Si11–H159": 3.24}, "stiff_vibrations_per_cm": [2113, 2128, 2133, 2148], "bonded_neighbours_Å": {"Si11": "Ge161 2.37, Si23 2.39, Si27 2.39, Si12 2.42", "H159": "Ge161 1.53", "Ge161": "H167 1.53, H159 1.53, H168 1.53, Si11 2.37"}, "loewdin_charges_e": {"Si11": 0.04, "H159": -0.03, "Ge161": 0.25, "mean of all atoms": 0.04}, "gap_eV": {"r²SCAN+rVV10": 1.64, "HSE06-D3(BJ)": 2.09}, "band_edges_from_the_vacuum_eV": {"r²SCAN+rVV10": {"highest_filled": -5.43, "lowest_empty": -3.79}, "HSE06-D3(BJ)": {"highest_filled": -5.68, "lowest_empty": -3.59}}, "dipole_e_Å": 0.13}, {"state": "the leaving gas", "is": "a molecule of GeH₄", "lengths_Å": {"H166–Ge162": 1.52}, "stiff_vibrations_per_cm": [2163, 2175, 2175, 2176], "bonded_neighbours_Å": {"Ge162": "H166 1.52, H163 1.52, H165 1.52, H164 1.52", "H166": "Ge162 1.52"}, "loewdin_charges_e": {"Ge162": 0.39, "H166": -0.04, "mean of all atoms": 0.04}, "homo_lumo_gap_eV": {"r²SCAN+rVV10": 8.5, "HSE06-D3(BJ)": 8.66}}]}, "structures": {"about": "Positions in Å of the reacting groups and the atoms that hold them, with the vacuum along +z. The slab is periodic in its plane, so two bonded atoms may be printed a cell apart. The minima and saddles are r²SCAN+rVV10's.", "the path's start": "Si11 8.70 7.92 14.77; Si12 11.12 7.92 14.77; Si23 8.05 5.94 13.60; Si27 8.05 9.90 13.60; H159 8.22 7.91 16.19; Ge161 5.75 9.49 17.56; Ge162 3.66 10.15 18.55; H163 3.45 9.38 19.84; H164 3.66 11.64 18.86; H165 2.49 9.86 17.61; H166 5.83 9.89 16.09; H167 6.92 10.15 18.29; H168 5.92 7.98 17.65", "saddle 1": "Si11 8.72 7.90 14.77; Si12 11.13 7.91 14.76; Si23 8.05 5.93 13.59; Si27 8.05 9.89 13.62; H159 8.27 7.86 16.19; Ge161 6.09 9.52 17.33; Ge162 3.90 10.20 18.69; H163 4.00 9.56 20.08; H164 3.84 11.72 18.82; H165 2.65 9.69 17.98; H166 4.85 10.33 16.81; H167 6.47 10.33 18.60; H168 5.41 8.26 17.91", "saddle 2": "Si11 8.61 7.91 14.75; Si12 11.07 7.93 14.77; Si23 8.04 5.92 13.57; Si27 8.05 9.91 13.56; H159 8.79 7.39 16.52; Ge161 7.15 7.81 16.66; Ge162 3.17 9.78 18.42; H163 3.03 8.44 19.13; H164 2.98 10.92 19.41; H165 2.12 9.89 17.33; H166 4.56 9.88 17.79; H167 7.52 8.68 17.88; H168 6.90 6.38 17.17", "the path's end": "Si11 8.68 7.92 14.77; Si12 11.10 7.92 14.77; Si23 8.05 5.94 13.58; Si27 8.05 9.90 13.59; H159 8.50 6.74 17.78; Ge161 7.84 7.87 16.99; Ge162 2.94 9.79 18.39; H163 2.68 8.45 19.07; H164 2.63 10.93 19.36; H165 2.03 9.91 17.18; H166 4.39 9.88 17.95; H167 8.10 9.19 17.71; H168 6.33 7.62 16.97"}, "run_times": ["relaxations with the learned potential PET-MAD and D3(BJ) (160 atoms): 37 s on 8 vCPUs (AMD EPYC).", "search for the step's paths with the learned potential PET-MAD and D3(BJ) (168 atoms): 8,768 s on 16 vCPUs (AMD EPYC).", "r²SCAN+rVV10 relaxation in our DFT code, with the learned potential PET-MAD choosing the steps, 5 runs (160 to 168 atoms): 90 to 192 s each on 16 vCPUs (AMD EPYC, Intel Xeon).", "r²SCAN+rVV10 single point in our DFT code, with a search for lower electronic states, 11 runs (160 to 168 atoms): 113 to 210 s each on 16 vCPUs (AMD EPYC).", "r²SCAN+rVV10 relaxation of a molecule in our DFT code, with the learned potential PET-MAD choosing the steps, 2 runs (5 to 8 atoms): 12 to 21 s each on 8 vCPUs (AMD EPYC).", "r²SCAN+rVV10 single point of a molecule in our DFT code, with a search for lower electronic states, 2 runs (5 to 8 atoms): 20 to 40 s each on 8 vCPUs (AMD EPYC, Intel Xeon).", "r²SCAN+rVV10 search for saddles and their ends in our DFT code, with the learned potential PET-MAD choosing the steps (168 atoms): 2,511 s on 16 vCPUs (AMD EPYC).", "rev-vdW-DF2 single point of a molecule in our DFT code, with a search for lower electronic states, 2 runs (5 to 8 atoms): 13 to 14 s each on 8 vCPUs (AMD EPYC).", "RPBE single point of a molecule in our DFT code, with a search for lower electronic states, 2 runs (5 to 8 atoms): 6 to 7 s each on 8 vCPUs (AMD EPYC).", "HSE06-D3(BJ) single point of a molecule in our DFT code, with a search for lower electronic states, 2 runs (5 to 8 atoms): 15 to 18 s each on 8 vCPUs (AMD EPYC).", "ωB97M-V single point of a molecule in our DFT code, with a search for lower electronic states, 2 runs (5 to 8 atoms): 39 s each on 8 vCPUs (AMD EPYC).", "rev-vdW-DF2 single point in our DFT code, with a search for lower electronic states (160 atoms): 105 s on 16 vCPUs (AMD EPYC).", "RPBE single point in our DFT code, with a search for lower electronic states (160 atoms): 80 s on 16 vCPUs (AMD EPYC).", "HSE06-D3(BJ) single point in our DFT code, with a search for lower electronic states (160 atoms): 19 s on one H200.", "ωB97M-V single point in our DFT code, with a search for lower electronic states (160 atoms): 69 s on one H200.", "rev-vdW-DF2 single points on 5 structures in our DFT code, with a search for lower electronic states (168 atoms): 478 s on 16 vCPUs (AMD EPYC).", "RPBE single points on 5 structures in our DFT code, with a search for lower electronic states (168 atoms): 524 s on 16 vCPUs (AMD EPYC).", "HSE06-D3(BJ) single points on 5 structures in our DFT code, with a search for lower electronic states (168 atoms): 111 s on one H200.", "ωB97M-V single points on 5 structures in our DFT code, with a search for lower electronic states (168 atoms): 352 s on one H200.", "r²SCAN+rVV10 force constants by finite differences in our DFT code, 6 runs (160 to 168 atoms): 821 to 1,705 s each on 16 vCPUs (AMD EPYC).", "r²SCAN+rVV10 force constants by finite differences in our DFT code, 2 runs (5 to 8 atoms): 64 to 106 s each on 8 vCPUs (AMD EPYC).", "single points of a molecule or a capped cluster in HSE06-D3(BJ), ωB97M-V, r²SCAN+rVV10, in a triple-zeta basis, in our DFT code, 8 runs (5 to 22 atoms): 4 to 16 s each on 8 vCPUs (AMD EPYC).", "CCSD(T) of a molecule or a capped cluster in a triple-zeta basis, with MP2 in a quadruple-zeta one, in our DFT code, 3 runs (5 to 14 atoms): 6 to 37 s each on 8 vCPUs (AMD EPYC).", "CCSD(T) of a molecule or a capped cluster in a triple-zeta basis, with MP2 in a quadruple-zeta one, in our DFT code, 5 runs (17 to 22 atoms): 47 to 209 s each on 16 vCPUs (AMD EPYC, Intel Xeon)."]}